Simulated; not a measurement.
{"material": "amorphous SiO₂/largely crystalline HfO₂ with an oxide layer of 75% Ba and 25% La", "family": "dipole layers between amorphous silica and largely crystalline hafnia", "design": {"dopant": "Ba", "codopant": "La", "share": 25}, "added_cations_1e14_per_cm2": {"Ba": 5.44, "La": 1.81}, "method": "Learned potentials made this structure. NEP89 quenched the two films, and PET-MAD relaxed them, and then, with every mass set to 25 u, melted the middle of the stack at 5000 K, held it at 3200 K for 4.5 ps, cooled it to 1400 K in 9 ps and then to 100 K, and relaxed it. r²SCAN at 500 eV (PAW, Γ point, dipole correction) then relaxed it for up to 12 steps, towards 0.12 eV/Å. Atoms tagged 0 stayed where the potentials put them, and those tagged 2 moved as one body. The undoped stacks' and crystalline oxides' values were calculated beforehand in the DFT code, with the same PAW files. A threshold shift is the vacuum step of a blank, which is the same stack with a layer of HfO₂, less this stack's.", "check_against_measurements": "This method missed its check: for six elements, differences between mean shifts were 0.32 V off, where 0.25 was allowed and predicting no change gives 0.44. That supports a large change's direction, and not its size. The other quantities are unchecked. No measured shift was compared for Ba.", "limits": "There is no silicon channel, gate metal or fixed charge, and the layer was put at the interface by hand. The potentials have no explicit long-range electrostatics. PET-MAD's energies favour large dipoles more than r²SCAN's do, so it probably exaggerates differences between layers. The slab's free faces can set its gap. The melt's height is fixed by an assumed volume for each oxide, which the added thickness mostly repeats.", "note": "This is one small glass. Its step scatters from glass to glass by 0.6 to 1.2 V, depending on the layer, so only the mean of many is a prediction. A state's shares are as the DFT code divides it among the atoms, and another division would give other shares.", "zero_of_the_shifts": "The blank only adds HfO₂ to HfO₂, which should shift nothing, yet its vacuum step lies 0.26 ± 0.05 V from that of the stack with no layer, for an unknown cause. So the zero of these shifts is unsure by about that much, and those from the blank were mostly more negative than the measured ones.", "threshold_shift_of_all_cells_V": {"mean": -1.266, "standard_error": 0.076, "cells": 128, "mean_from_the_stack_with_no_layer": -1.001}, "r2SCAN": {"vacuum_step_hafnia_less_silica_eV": 0.486, "slab_gap_eV": 3.679, "highest_filled_state_shares": {"Si": 0.0, "O": 0.96, "Hf": 0.04, "Ba": 0.0, "La": 0.0}, "lowest_empty_state_shares": {"Si": 0.19, "O": 0.71, "Hf": 0.01, "Ba": 0.09, "La": 0.0}, "threshold_shift_V": -2.029, "largest_force_left_eV_per_angstrom": 0.591, "dopants": {"Ba": {"effective_coordination_number": 5.38, "oxygen_bond_angstrom": 2.69, "share_of_its_oxygens_on_Si": 0.42, "share_of_its_oxygens_on_Hf": 0.62}, "La": {"effective_coordination_number": 5.15, "oxygen_bond_angstrom": 2.451, "share_of_its_oxygens_on_Si": 0.08, "share_of_its_oxygens_on_Hf": 1.0}}, "Si_O_Si_bridges": 45, "oxygens_on_one_Si": 6, "O_O_bonds": 0}, "structure_from_the_learned_potentials": {"cell_angstrom": [10.5, 10.5, 30.0], "elements": "Si O Si Si Si O O O O Si O O Si O O O O O Si O O Si O O Si Si O Si O Si O O O O Si O O Si O Si O O O Si Si O Si Si Si O Si O O O Si O O O O O O O O Si O O O O O Si O O Hf O Hf O O O O O O Hf O O O Hf Hf O Hf O O Hf Hf Hf O O Hf O Hf O O Hf Hf Hf O Hf O O O Hf O O Hf Hf Hf O O O O O O Hf O O Hf O O O O O O O O O O Hf O O Hf Hf O O O O Ba Ba La Ba O O O O Ba La O Ba Ba O O O O", "tags": "00001001110001000001110011011001110110111000011011000011100110111100100022121212221221212222211121112112212222112212212112211122222111111211111111111111111111111", "positions_angstrom": [[8.664, 9.329, 6.444], [10.185, 8.838, 6.383], [7.684, 6.596, 6.297], [7.259, 2.282, 8.723], [8.199, 9.03, 11.702], [2.057, 10.131, 6.365], [5.978, 1.662, 7.929], [2.857, 6.058, 12.21], [5.031, 7.59, 12.109], [2.749, 2.376, 9.302], [9.453, 3.037, 5.45], [3.985, 9.291, 7.84], [4.941, 5.082, 6.47], [9.806, 2.412, 11.018], [10.035, 4.465, 7.699], [1.264, 8.725, 8.428], [8.048, 9.364, 7.964], [1.68, 3.224, 8.496], [7.469, 8.053, 8.763], [4.194, 10.092, 12.641], [3.3, 7.626, 9.691], [2.542, 9.968, 12.37], [6.226, 5.941, 5.954], [8.746, 0.332, 5.833], [5.202, 4.38, 9.412], [4.497, 6.056, 12.11], [8.416, 2.32, 7.607], [8.538, 1.446, 11.389], [4.139, 3.169, 9.618], [5.539, 1.998, 6.383], [4.389, 0.881, 6.113], [0.425, 6.593, 13.323], [1.015, 7.467, 10.879], [7.642, 1.42, 10.012], [3.386, 0.126, 7.154], [2.003, 2.307, 10.763], [0.532, 4.595, 10.212], [2.026, 5.938, 6.317], [9.053, 10.385, 11.516], [5.26, 9.168, 11.851], [6.721, 3.743, 9.34], [6.88, 1.986, 5.46], [7.811, 8.13, 5.695], [4.512, 8.522, 9.141], [0.859, 4.606, 8.613], [7.732, 2.03, 12.639], [0.68, 3.254, 11.222], [1.22, 8.806, 6.807], [1.605, 7.106, 12.374], [5.093, 5.349, 10.718], [9.922, 4.499, 6.07], [8.8, 5.603, 5.675], [1.813, 5.718, 7.918], [5.887, 7.891, 8.622], [9.532, 7.218, 14.024], [0.934, 3.713, 12.706], [5.591, 3.424, 18.186], [4.932, 5.23, 8.073], [3.539, 5.602, 5.852], [2.195, 9.78, 10.764], [1.947, 0.649, 13.204], [0.9, 5.006, 5.554], [5.033, 9.532, 10.3], [1.87, 8.426, 9.888], [7.928, 8.168, 10.325], [8.874, 8.063, 12.772], [4.967, 3.49, 6.159], [1.839, 7.519, 6.064], [2.15, 8.504, 13.031], [8.409, 1.913, 6.036], [7.998, 6.759, 7.911], [3.024, 1.074, 8.398], [6.248, 5.164, 23.024], [7.36, 3.414, 22.734], [4.031, 2.613, 17.257], [10.081, 10.412, 22.536], [10.498, 5.922, 18.259], [7.69, 1.665, 24.548], [6.012, 5.301, 20.799], [4.881, 1.661, 24.5], [10.08, 3.407, 22.532], [3.584, 10.411, 24.123], [2.744, 6.101, 18.864], [2.111, 10.41, 22.731], [7.361, 10.416, 22.734], [1.33, 10.238, 19.702], [0.996, 1.661, 23.013], [4.593, 3.082, 15.479], [0.998, 8.661, 23.016], [2.439, 8.662, 24.546], [2.439, 1.664, 24.539], [8.836, 3.411, 24.121], [0.998, 5.16, 23.014], [9.556, 2.517, 20.576], [7.462, 6.283, 17.971], [10.475, 3.315, 19.033], [6.249, 8.665, 23.022], [6.469, 10.202, 18.59], [10.308, 7.074, 20.116], [0.986, 5.404, 20.825], [4.832, 10.414, 22.54], [6.959, 6.956, 19.903], [1.947, 4.246, 19.333], [8.835, 10.414, 24.123], [7.692, 5.162, 24.55], [9.902, 1.777, 17.247], [10.133, 1.662, 24.492], [4.882, 5.163, 24.499], [2.11, 6.911, 22.732], [6.245, 1.664, 23.023], [1.094, 8.538, 20.938], [9.864, 8.125, 15.316], [3.584, 6.91, 24.124], [3.582, 3.411, 24.123], [7.284, 10.32, 20.306], [10.078, 6.91, 22.532], [4.882, 8.661, 24.496], [8.652, 0.38, 16.58], [2.439, 5.161, 24.545], [8.89, 3.541, 16.853], [6.307, 1.58, 20.877], [8.838, 6.912, 24.124], [7.692, 8.668, 24.55], [0.909, 1.514, 20.845], [5.646, 3.399, 20.17], [2.306, 3.573, 17.48], [4.831, 6.912, 22.539], [10.134, 5.16, 24.489], [4.831, 3.412, 22.541], [2.111, 3.413, 22.728], [10.134, 8.657, 24.492], [4.189, 0.656, 16.938], [3.229, 9.71, 19.457], [0.876, 0.616, 18.033], [8.978, 0.801, 19.825], [4.756, 9.369, 17.733], [0.45, 1.934, 15.686], [7.36, 6.915, 22.739], [8.751, 4.762, 18.409], [1.735, 7.033, 17.424], [3.603, 3.37, 19.91], [5.232, 7.56, 18.822], [6.208, 8.624, 20.957], [8.699, 5.888, 20.257], [6.606, 0.921, 15.148], [1.439, 10.096, 15.555], [3.626, 7.651, 20.546], [0.358, 4.405, 15.175], [7.918, 3.445, 19.739], [6.757, 9.525, 12.332], [0.545, 8.437, 18.537], [5.131, 5.211, 13.296], [3.308, 2.924, 13.268], [8.312, 8.698, 17.202], [6.101, 8.846, 16.292], [7.609, 4.628, 12.434], [4.975, 6.077, 16.224], [2.189, 6.016, 15.873], [8.64, 5.923, 14.314], [8.488, 8.427, 19.721], [3.158, 8.362, 16.939]]}, "structure_after_r2SCAN": {"cell_angstrom": [10.5, 10.5, 30.0], "elements": "Si O Si Si Si O O O O Si O O Si O O O O O Si O O Si O O Si Si O Si O Si O O O O Si O O Si O Si O O O Si Si O Si Si Si O Si O O O Si O O O O O O O O Si O O O O O Si O O Hf O Hf O O O O O O Hf O O O Hf Hf O Hf O O Hf Hf Hf O O Hf O Hf O O Hf Hf Hf O Hf O O O Hf O O Hf Hf Hf O O O O O O Hf O O Hf O O O O O O O O O O Hf O O Hf Hf O O O O Ba Ba La Ba O O O O Ba La O Ba Ba O O O O", "tags": "00001001110001000001110011011001110110111000011011000011100110111100100022121212221221212222211121112112212222112212212112211122222111111211111111111111111111111", "positions_angstrom": [[8.664, 9.329, 6.444], [10.185, 8.838, 6.383], [7.684, 6.596, 6.297], [7.259, 2.282, 8.723], [8.199, 8.89, 11.771], [2.057, 10.131, 6.365], [5.978, 1.662, 7.929], [2.791, 5.878, 12.036], [5.008, 7.379, 12.145], [2.756, 2.375, 9.303], [9.453, 3.037, 5.45], [3.985, 9.291, 7.84], [4.941, 5.082, 6.47], [9.88, 2.118, 10.599], [10.035, 4.465, 7.699], [1.264, 8.725, 8.428], [8.048, 9.364, 7.964], [1.68, 3.224, 8.496], [7.469, 8.053, 8.763], [4.146, 9.834, 12.72], [3.312, 7.574, 9.623], [2.518, 9.809, 12.366], [6.226, 5.941, 5.954], [8.746, 0.332, 5.833], [5.204, 4.35, 9.382], [4.43, 5.864, 12.096], [8.416, 2.32, 7.607], [8.606, 1.335, 11.262], [4.164, 3.137, 9.547], [5.539, 1.998, 6.383], [4.389, 0.881, 6.113], [0.342, 6.271, 13.024], [0.975, 7.345, 10.711], [7.573, 1.351, 9.978], [3.386, 0.126, 7.154], [2.024, 2.326, 10.76], [0.456, 4.536, 10.184], [2.026, 5.938, 6.317], [9.002, 10.258, 11.5], [5.238, 8.962, 11.922], [6.742, 3.749, 9.303], [6.88, 1.986, 5.46], [7.811, 8.13, 5.695], [4.512, 8.522, 9.141], [0.859, 4.606, 8.613], [7.968, 2.106, 12.493], [0.564, 3.102, 11.067], [1.22, 8.806, 6.807], [1.532, 6.91, 12.192], [5.121, 5.29, 10.688], [9.922, 4.499, 6.07], [8.8, 5.603, 5.675], [1.813, 5.718, 7.918], [5.887, 7.891, 8.622], [9.547, 6.79, 13.896], [0.481, 3.461, 12.575], [5.178, 1.884, 17.939], [4.932, 5.23, 8.073], [3.539, 5.602, 5.852], [2.208, 9.69, 10.745], [1.895, 0.482, 13.184], [0.9, 5.006, 5.554], [5.03, 9.422, 10.379], [1.884, 8.362, 9.852], [7.938, 8.077, 10.338], [8.926, 7.983, 12.888], [4.967, 3.49, 6.159], [1.839, 7.519, 6.064], [2.049, 8.291, 12.904], [8.409, 1.913, 6.036], [7.998, 6.759, 7.911], [3.024, 1.074, 8.398], [5.601, 3.907, 22.698], [6.712, 2.157, 22.408], [3.357, 1.561, 17.18], [9.434, 9.154, 22.21], [9.792, 4.742, 17.841], [7.043, 0.408, 24.222], [5.397, 4.082, 20.455], [4.234, 0.404, 24.174], [9.433, 2.15, 22.206], [2.936, 9.154, 23.797], [1.93, 5.102, 18.352], [1.464, 9.153, 22.405], [6.714, 9.159, 22.408], [0.668, 9.017, 19.395], [0.349, 0.404, 22.687], [4.056, 2.384, 15.564], [0.351, 7.404, 22.69], [1.792, 7.405, 24.22], [1.791, 0.407, 24.213], [8.188, 2.154, 23.795], [0.35, 3.903, 22.688], [8.964, 1.315, 20.272], [6.74, 5.038, 17.68], [9.798, 2.164, 18.693], [5.601, 7.408, 22.696], [5.859, 9.025, 18.319], [9.7, 5.884, 19.731], [0.363, 4.202, 20.442], [4.185, 9.157, 22.214], [6.306, 5.755, 19.614], [1.246, 3.255, 18.798], [8.188, 9.156, 23.797], [7.045, 3.905, 24.224], [9.312, 0.633, 17.026], [9.486, 0.405, 24.166], [4.235, 3.906, 24.173], [1.463, 5.654, 22.406], [5.598, 0.407, 22.697], [0.494, 7.29, 20.611], [10.046, 7.276, 15.368], [2.937, 5.653, 23.798], [2.934, 2.154, 23.797], [6.699, 9.084, 20.032], [9.431, 5.653, 22.206], [4.234, 7.404, 24.17], [8.017, -0.73, 16.455], [1.792, 3.904, 24.219], [8.037, 2.301, 16.58], [5.685, 0.323, 20.578], [8.19, 5.654, 23.798], [7.044, 7.41, 24.224], [0.266, 0.289, 20.522], [5.15, 2.143, 19.852], [1.517, 2.36, 17.046], [4.183, 5.655, 22.213], [9.486, 3.902, 24.163], [4.183, 2.154, 22.215], [1.464, 2.156, 22.402], [9.486, 7.4, 24.166], [3.56, -0.374, 16.72], [2.566, 8.524, 19.138], [0.318, -0.51, 17.731], [8.355, -0.376, 19.495], [4.151, 8.273, 17.472], [-0.38, 0.862, 15.36], [6.713, 5.658, 22.414], [8.076, 3.575, 18.14], [0.962, 6.114, 16.796], [3.032, 2.389, 19.249], [4.544, 6.407, 18.536], [5.582, 7.408, 20.641], [8.072, 4.721, 19.917], [6.175, 0.722, 15.464], [1.341, 9.51, 15.362], [2.923, 6.415, 20.206], [-0.568, 3.324, 14.894], [7.293, 2.27, 19.522], [6.738, 9.318, 12.391], [-0.17, 7.303, 18.251], [4.943, 4.891, 13.239], [2.803, 3.001, 13.516], [7.698, 7.63, 16.923], [5.475, 7.593, 16.13], [7.494, 4.521, 12.086], [4.437, 5.158, 16.123], [1.448, 4.841, 15.435], [8.48, 5.62, 14.052], [7.836, 7.238, 19.383], [2.54, 7.288, 16.548]]}, "run_times": ["melt and quench of 2 cells with the learned potential PET-MAD, 64 runs (161 atoms): 2,527 to 5,559 s each on 4 vCPUs (AMD EPYC, Intel Xeon).", "r²SCAN relaxation, 128 runs (161 atoms): 138 to 1,475 s each on 16 vCPUs (AMD EPYC, Intel Xeon).", "HSE06 single point, 4 runs (161 atoms): 414 to 770 s each on 16 vCPUs (AMD EPYC, Intel Xeon)."]}